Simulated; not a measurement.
{"formula": "Cd3SeS2", "space_group": "Fdd2", "property": "band gap", "method": {"name": "HSE06, without phonons or spin–orbit coupling, but for the values that name the coupling", "program": "dft", "known_error": "In our tests on 150 semiconductors to which it gave 1 to 4 eV, HSE06 missed the measured gap by 0.3 eV on average, and was up to about 1 eV too narrow in ionic ones."}, "structure": {"cell": {"a": 8.391, "b": 25.18, "c": 11.857}, "sites": [["Cd", "16b", 0.0003, 0.2462, 0], ["Cd", "16b", 0.007, 0.0815, 0.5045], ["Cd", "16b", 0.0073, 0.4174, 0.5066], ["Se", "16b", 0.0007, 0.3317, 0.1283], ["S", "8a", 0, 0, 0.1292], ["S", "8a", 0, 0, 0.6293], ["S", "16b", 0.0004, 0.1656, 0.1284]], "relaxed_in": "r²SCAN+rVV10", "starting_structure": "a calculated one from the Alexandria database"}, "values": {"band_gap_eV": 1.89, "gap_type": "direct", "valence_top_at": "Γ", "conduction_bottom_at": "Γ", "least_direct_gap_eV": 1.89, "band_gap_with_spin_orbit_eV": 1.84}, "ground_state": {"method": "r²SCAN+rVV10", "program": "dft", "energy_above_hull_meV_per_atom": 5, "band_gap_eV": 1.32, "magnetic_order": "none"}, "notes_on_the_results": {"notes": ["The gap with spin–orbit coupling is HSE06's, less the 0.05 eV that the coupling takes from the gap in r²SCAN on this structure."]}, "run_times": {"this_property": ["HSE06 single point with band energies (24 atoms, 32 k-points, bands at 1 k-point): 1.7 min on 32 vCPUs (AMD EPYC).", "r²SCAN single point (24 atoms, 25 k-points): 76 s on 4 vCPUs (AMD EPYC).", "r²SCAN single point (24 atoms, 75 k-points): 25 s on 16 vCPUs (AMD EPYC).", "r²SCAN single point with band energies (24 atoms, 25 k-points, bands at 33 k-points): 31 s on 16 vCPUs (AMD EPYC).", "r²SCAN single point with band energies (24 atoms, 25 k-points, bands at 4 k-points): 43 s on 4 vCPUs (AMD EPYC).", "r²SCAN+SOC single point with band energies (24 atoms, 25 k-points, with a search for the band edges over many further k-points): 5.2 min on 16 vCPUs (AMD EPYC).", "Together these used 2.7 vCPU-hours.", "Of these, the runs added for a study of the band edges with spin–orbit coupling (methods run: r²SCAN, r²SCAN+SOC) used 1.8 vCPU-hours.", "A calculation may also rest on runs that weren't added for it."]}}